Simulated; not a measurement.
{"subject": "Diffusion of one Ir adatom on W(211)", "series": ["Adatoms on W(211), in which the adatom changes", "Ir adatoms on metals' bcc (211) faces, in which the substrate's metal changes"], "substrate": "The cell has W₈₄ and one adatom, in 10.93 × 13.38 Å at 90°, and is 23.1 Å high. It was cut from the bcc crystal (a = 3.154 Å in PBEsol), with close-packed rows along x, and its lowest 36 atoms are held. The clean slab was relaxed in each semilocal method, also from one random shake, which found nothing lower by over 0.02 eV. No other reconstruction was tried, whatever the real face does.", "method": {"PBEsol": "Plane-wave PAW in the DFT code, with a cutoff of 420 eV (the middle of a smooth one), 3 × 3 k-points centred on Γ, Gaussian smearing of 0.15 eV extrapolated to zero, and a dipole correction. Sites and saddles were run without spin, unless a test of each found a lower magnetic state. Each site and saddle is converged to 0.03 eV/Å on DFT's own forces, and each saddle's DFT curvature along its path is negative or nearly zero, unless a doubt says otherwise. Forces had an SCF tolerance of 1e-6 eV an atom, which is looser than the default. Each energy had the default, and the program's search for lower electronic states. In a magnetic slab that search keeps the order of the slab's moments.", "r²SCAN+rVV10": "Converged in the same way at its own lattice constant (+0.2%), with a cutoff of 570 eV. Its points began at PBEsol's, and it had no search of its own for other sites or paths.", "RPBE": "Converged in the same way at its own lattice constant (+1.4%), with a cutoff of 420 eV. Its points began at PBEsol's, and it had no search of its own for other sites or paths.", "search": "The learned potential PET-MAD-S v1.6.0 and then PET-OMAD-S v1.0.0, corrected to this case's 32 PBEsol points, proposed the structures. From 9 unlike places it found 1 site and traced 2 paths between sites, and 2 exchanges with one surface atom, of which DFT followed the lowest if it came within about 0.6 eV of the hops. Every energy here is DFT's, but which sites a saddle joins, and the stability of each point in other directions, rest on that corrected potential.", "left_out": "The energies have no zero-point or thermal part, and no spin–orbit coupling. The cell is neutral, and the surface has no defects but those named."}, "known_errors": ["Against 87 measured barriers on flat faces, mostly of metals, r²SCAN+rVV10's median error is 26% (0.08 eV), more often too high than too low, which misses our mark of 20%. Between cases that share an adatom or a substrate and differ by over 0.1 eV, it has the right order in 169 of 186 pairs, with a mean error of 47% of the mean difference. The measurements have errors too, and those of different laboratories sometimes differ severalfold. On the 67 that all three have, the median errors are 25% in r²SCAN+rVV10, 26% in PBEsol and 19% in RPBE.", "Against 26 measured adsorption energies of metal atoms, nearly all on metals, r²SCAN+rVV10's median error is 26% (0.53 eV; always guessing the measured median gives 15%), and it binds too strongly in 21. That misses our mark of 10%.", "A harder search from other starts, begun on another potential, was made for 24 random cases of this sort. It changed none of 31 barriers by over 0.03 eV, and 2 more had a value in only one of the searches. Rearranged structures are only met by chance, and it met one over 0.1 eV below the usual search's lowest in 1 of those cases. In one its lowest site was 1.6 eV (20%) higher.", "In 15 random cases on flat metals, two more layers with a finer k-mesh and more vacuum changed barriers by a mean of 0.01 eV (2% of their mean size) and at most 0.03 eV, and adsorption energies by a mean of 0.04 eV (1% or less of their mean size) and at most 0.14 eV. In 1 case the larger cell gave no barrier. In one more the two cells' lowest sites were unlike structures, 2.8 eV apart.", "In 11 random cases on flat metals, a wider cell changed barriers by a mean of 0.01 eV (3% of their mean size) and at most 0.07 eV, and adsorption energies by a mean of 0.04 eV (1% of their mean size) and at most 0.11 eV. In one more the two cells' lowest sites were unlike structures, 1.1 eV apart."], "meanings": "An adsorption energy is from the clean slab and the free atom, and is negative where the atom binds. A barrier for hopping is the highest saddle on the lowest route that was found from the adatom's lowest site to a copy of it, less that site's energy. A structure counts as rearranged, and not as a site, if an atom of the slab has left its place, or if the adatom lies over 2 Å below where it would touch the slab from above (by covalent radii). In an exchange the adatom takes a surface atom's place, and that atom becomes the adatom. Its barrier also counts from the lowest site.", "doubts": ["Some of these results are doubtful; see the notes after them."], "energies_eV": {"barrier for hopping, in the easiest direction": {"PBEsol": 0.682, "r²SCAN+rVV10": 0.712, "RPBE": 0.611}, "barrier for hopping, in any other direction": {"PBEsol": 1.621, "r²SCAN+rVV10": 1.525, "RPBE": 1.209}, "barrier for exchange with a surface atom": {"PBEsol": 1.785, "r²SCAN+rVV10": 1.855, "RPBE": 1.702}, "adsorption energy": {"PBEsol": -8.662, "r²SCAN+rVV10": -7.896, "RPBE": -7.041}}, "agreement_between_methods": ["The barrier for hopping spans 0.101 eV among these 3 methods, or 15% of their mean size.", "The adsorption energy spans 1.621 eV among these 3 methods, or 21% of their mean size.", "Of the easiest hop and exchange, the easiest hop is lower in PBEsol, r²SCAN+rVV10 and RPBE.", "They agree on the sign of each energy that more than one of them gives."], "rates_per_second": {"about": "At 25, 100, 250 and 400 °C, for crossing one copy of that saddle from the site that its barrier counts from, by transition-state theory with no tunnelling or recrossing. Every method takes PBEsol's prefactors, which treat the adatom alone, on a held slab, as a quantum harmonic oscillator. The prefactors haven't been checked against measurements, and an error of 0.1 eV in a barrier changes a rate 49-fold at 25 °C and 5.6-fold at 400 °C.", "hopping, in the easiest direction": {"prefactor": "1.5e12, 1.5e12, 1.5e12, 1.5e12 (from vibrations of 1.8, 2.2 and 4.4 THz at the site, and 2.6 and 4.3 THz across the saddle)", "PBEsol": "4.6e0, 9.5e2, 4.2e5, 1.2e7", "r²SCAN+rVV10": "1.4e0, 3.7e2, 2.1e5, 7.2e6", "RPBE": "7.3e1, 8.6e3, 2.0e6, 4.1e7", "fastest_over_slowest": "51, 23, 9.4, 5.7"}, "hopping, in any other direction": {"prefactor": "1.0e12, 1.0e12, 1.1e12, 1.1e12 (from vibrations of 1.8, 2.2 and 4.4 THz at the site, and 2.9 and 5.5 THz across the saddle)", "PBEsol": "4.2e-16, 1.3e-10, 2.6e-4, 7.7e-1", "r²SCAN+rVV10": "1.7e-14, 2.7e-9, 2.1e-3, 4.0e0", "RPBE": "3.8e-9, 4.9e-5, 2.4e0, 9.4e2", "fastest_over_slowest": "9.2e6, 3.7e5, 9.3e3, 1.2e3"}, "exchange with a surface atom": {"prefactor": "1.5e12, 1.5e12, 1.5e12, 1.5e12 (assumed to be that for hopping in the easiest direction, so these rates may be tenfold off or more)", "PBEsol": "1.0e-18, 1.2e-12, 9.8e-6, 6.7e-2", "r²SCAN+rVV10": "6.8e-20, 1.4e-13, 2.1e-6, 2.0e-2", "RPBE": "2.6e-17, 1.6e-11, 6.2e-5, 2.8e-1", "fastest_over_slowest": "3.9e2, 1.2e2, 30, 14"}}, "routes_in_PBEsol": {"barrier for hopping, in the easiest direction": "The route runs along the close-packed rows. On the corrected potential the route has 1 move, of 2.7 Å, and advances by (-2.7, 0.0) Å.", "barrier for hopping, in any other direction": "The route runs across the close-packed rows. On the corrected potential the route has 1 move, of 4.5 Å, and advances by (0.0, -4.5) Å.", "barrier for exchange with a surface atom": "On the corrected potential the W atom that is pushed out ends 5.1 Å from where the adatom was, across the close-packed rows."}, "sites_and_saddles_in_PBEsol": {"lowest site": {"nearest_neighbours_A": "1 W at 2.45, 2 W at 2.62, 1 W at 2.87", "height_over_the_clean_slab's_outermost_atom_A": 1.1, "most_displaced_atom_of_the_slab": "W, by 0.10 Å", "adatom's_Bader_charge_e": -0.92, "adatom's_Hirshfeld_moment_muB": 0.0, "change_in_the_work_function_eV": 0.06, "atoms_around_the_adatom_A": "Ir 0.00 0.00 0.00; W 0.92 0.00 -2.27; W -0.90 -2.22 -1.06; W -0.90 2.22 -1.06; W -1.87 0.00 -2.17; W 1.84 -2.18 -1.08; W 1.84 2.18 -1.08; W -0.07 -2.23 -3.49; W -0.07 2.23 -3.49"}, "saddle of the hop in the easiest direction": {"energy_over_the_lowest_site_eV": 0.682, "nearest_neighbours_A": "1 W at 2.50, 2 W at 2.54", "height_over_the_clean_slab's_outermost_atom_A": 1.23, "most_displaced_atom_of_the_slab": "W, by 0.12 Å", "adatom's_Bader_charge_e": -0.83, "adatom's_Hirshfeld_moment_muB": 0.0, "change_in_the_work_function_eV": 0.07, "adatom's_rough_share_of_the_motion_along_the_path": 0.93, "atoms_around_the_adatom_A": "Ir 0.00 0.00 0.00; W -0.57 0.00 -2.43; W 0.47 -2.19 -1.21; W 0.47 2.19 -1.21; W 2.22 0.00 -2.32; W -2.25 -2.19 -1.20; W -2.25 2.19 -1.20; W -3.27 0.00 -2.33; W 3.18 2.24 -1.22; W 3.18 -2.23 -1.22"}, "saddle of the hop in another direction": {"energy_over_the_lowest_site_eV": 1.621, "nearest_neighbours_A": "1 W at 2.37, 1 W at 2.38", "height_over_the_clean_slab's_outermost_atom_A": 1.99, "most_displaced_atom_of_the_slab": "W, by 0.09 Å", "adatom's_Bader_charge_e": -0.74, "adatom's_Hirshfeld_moment_muB": 0.0, "change_in_the_work_function_eV": 0.04, "adatom's_rough_share_of_the_motion_along_the_path": 0.98, "atoms_around_the_adatom_A": "Ir 0.00 0.00 0.00; W 1.37 0.00 -1.93; W -1.43 0.00 -1.91; W 0.33 -2.22 -3.10; W 0.33 2.23 -3.10; W -0.58 0.00 -4.39"}, "saddle of the exchange": {"energy_over_the_lowest_site_eV": 1.785, "nearest_neighbours_A": "1 W at 2.46, 1 W at 2.50, 1 W at 2.52, 1 W at 2.86", "height_over_the_clean_slab's_outermost_atom_A": 0.77, "most_displaced_atom_of_the_slab": "W, by 1.18 Å, with its neighbours 1 W at 2.46, 1 Ir at 2.46, 1 W at 2.60, 1 W at 2.84 Å", "adatom's_Bader_charge_e": -0.94, "adatom's_Hirshfeld_moment_muB": 0.0, "change_in_the_work_function_eV": 0.04, "adatom's_rough_share_of_the_motion_along_the_path": 0.36, "atoms_around_the_adatom_A": "Ir 0.00 0.00 0.00; W -0.17 -2.45 -0.21; W -1.42 0.82 -1.89; W 1.43 0.83 -1.91; W 2.40 -1.37 -0.76; W -0.36 3.00 -0.75; W -2.95 -1.43 -0.79; W 0.43 -1.44 -3.11; W 2.37 3.03 -0.77; W -2.28 -1.42 -3.19"}, "end of the exchange": {"nearest_neighbours_A": "1 W at 2.57, 1 W at 2.66, 1 W at 2.69, 1 W at 2.71, 1 W at 2.75, 1 W at 2.86, 1 W at 3.00, 1 W at 3.04, 1 W at 3.05", "height_over_the_clean_slab's_outermost_atom_A": -0.03, "most_displaced_atom_of_the_slab": "W, by 2.90 Å, with its neighbours 1 W at 2.40, 1 W at 2.66, 1 W at 2.70 Å", "place": "in the place of the atom that it pushed out", "adatom's_Bader_charge_e": -1.08, "adatom's_Hirshfeld_moment_muB": 0.0, "change_in_the_work_function_eV": -0.01, "atoms_around_the_adatom_A": "Ir 0.00 0.00 0.00; W 0.84 0.07 -2.42; W -0.93 -2.18 -1.21; W -1.00 2.29 -1.02; W 2.71 0.07 0.04; W -2.75 0.06 0.06; W -1.58 -2.11 1.10; W 1.78 -2.15 -1.09; W 1.73 2.27 -1.06; W -1.92 0.08 -2.37"}}, "clean_surface": {"work_function_eV": {"PBEsol": 4.35, "r²SCAN+rVV10": 4.4, "RPBE": 4.12}, "top_layer's_d_band_centre_from_the_Fermi_level_eV": {"PBEsol": {"W": -0.02}}, "largest_Hirshfeld_moment_of_an_atom_muB": {"PBEsol": 0.0, "r²SCAN+rVV10": 0.44, "RPBE": 0.0}}, "free_atom": {"moment_muB": {"PBEsol": 3.0, "r²SCAN+rVV10": 3.0, "RPBE": 3.0}}, "notes_on_the_results": {"doubts": ["For the lowest site, saddle of the hop in the easiest direction, saddle of the hop in another direction and clean slab, the program warned in r²SCAN+rVV10 that it couldn't confirm the electronic state as the lowest.", "The clean slab is magnetic in r²SCAN+rVV10 (up to 0.44 μB on an atom), but not in PBEsol and RPBE. That magnetism may be an error of the functional, which its values then carry."]}, "run_times": ["r²SCAN+rVV10 relaxation of a bulk metal in the DFT code (1 atoms): 9 s on 8 vCPUs (AMD EPYC).", "r²SCAN+rVV10 relaxation of a clean slab (84 atoms): 4,214 s on 16 vCPUs (AMD EPYC).", "PBEsol relaxation of a bulk metal in the DFT code (1 atoms): 8 s on 8 vCPUs (AMD EPYC).", "PBEsol relaxation of a clean slab, 2 runs (84 atoms): 179 to 301 s each on 16 vCPUs (AMD EPYC).", "search for sites and paths on the learned potential PET-MAD-S v1.6.0 (85 atoms): 197 s on 8 vCPUs (AMD EPYC).", "PBEsol single points that steer the search in the DFT code, 6 runs (85 atoms): 44 to 207 s each on 16 vCPUs (AMD EPYC).", "search for sites and paths on the learned potential PET-OMAD-S v1.0.0, corrected to the DFT points so far, 10 runs (85 atoms): 83 to 523 s each on 8 vCPUs (AMD EPYC, Intel Xeon).", "PBEsol points that settle a minimum, and its search for lower states, in the DFT code, 3 runs (85 atoms): 315 to 339 s each on 16 vCPUs (AMD EPYC).", "PBEsol points that settle a saddle, and its search for lower states, in the DFT code, 4 runs (85 atoms): 370 to 528 s each on 16 vCPUs (AMD EPYC).", "PBEsol single point of a clean slab, with the search for lower states, in the DFT code (84 atoms): 324 s on 16 vCPUs (AMD EPYC).", "PBEsol states of a free atom in the DFT code (1 atoms): 30 s on 8 vCPUs (AMD EPYC).", "PBEsol single points for the adatom's vibrations in the DFT code, 3 runs (85 atoms): 204 to 295 s each on 16 vCPUs (AMD EPYC).", "r²SCAN+rVV10 single point of a clean slab, with the search for lower states, in the DFT code (84 atoms): 210 s on one H100.", "r²SCAN+rVV10 states of a free atom in the DFT code (1 atoms): 242 s on 8 vCPUs (AMD EPYC).", "r²SCAN+rVV10 points that settle a minimum, and its search for lower states, in the DFT code (85 atoms): 170 s on one H100.", "r²SCAN+rVV10 points that settle a saddle, and its search for lower states, in the DFT code, 3 runs (85 atoms): 265 to 329 s each on one H100.", "RPBE relaxation of a bulk metal in the DFT code (1 atoms): 7 s on 8 vCPUs (AMD EPYC).", "RPBE relaxation of a clean slab, 2 runs (84 atoms): 270 to 388 s each on 16 vCPUs (AMD EPYC).", "RPBE single point of a clean slab, with the search for lower states, in the DFT code (84 atoms): 469 s on 16 vCPUs (AMD EPYC).", "RPBE states of a free atom in the DFT code (1 atoms): 49 s on 8 vCPUs (AMD EPYC).", "RPBE points that settle a minimum, and its search for lower states, in the DFT code (85 atoms): 453 s on 16 vCPUs (AMD EPYC).", "RPBE points that settle a saddle, and its search for lower states, in the DFT code, 3 runs (85 atoms): 469 to 665 s each on 16 vCPUs (AMD EPYC)."]}